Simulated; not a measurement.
{"series": "Responses to fields and strains: Hf0.75Zr0.25O2 with 4 X on cation sites and 2 anion vacancies, in a cell of 32 formula units, stress-free", "what_changes": "the element X", "about": "These values are gathered from the members' own records, and the series may have further members that aren't given here. A pair of members is compared in the methods that have both. The methods disagree on it if two put it in opposite orders, each by more than any stated margin, and it's otherwise too close to tell if one is within that margin. Signs are counted likewise. A percentage is null where the mean size is within the margin. Agreement between methods doesn't show that they're right.", "quantities": [{"quantity": "the polar phase's mean static permittivity", "methods_and_checks": ["DFT, for one domain at 0 K, from structures that the learned potential PET-MAD proposed. Each functional has its own relaxations. Against measurements, the static permittivity of stress-free cells in r²SCAN+rVV10 had errors of −31 to +145% (8 values) in HfO2 and its alloys and −11 to +27% (6 values) in ZrO2 and its alloys."], "members": [{"member": "Al", "r²SCAN+rVV10": 24.4, "r²SCAN": 25.7, "PBEsol": 25.6, "LDA": 24.1, "HSE06": 25.2}, {"member": "Y", "r²SCAN+rVV10": 22.8, "r²SCAN": 23.3, "PBEsol": 24.5, "LDA": 23.4, "HSE06": 22.7}, {"member": "La", "note": "In HSE06 the polar cell lies 28% of the way from the pure phase to the tetragonal phase, so its piezoelectric constants can be far from an undistorted one's.", "r²SCAN+rVV10": 25.2, "r²SCAN": 27.2, "PBEsol": 26.7, "LDA": 25.5, "HSE06": 24.9}, {"member": "Gd", "r²SCAN+rVV10": 22.9, "r²SCAN": 23.4, "PBEsol": 24.5, "LDA": 23.3, "HSE06": 22.8}, {"member": "Ga", "note": "In r²SCAN and HSE06 the polar cell lies 25 to 26% of the way from the pure phase to the tetragonal phase, so its piezoelectric constants can be far from an undistorted one's.", "r²SCAN+rVV10": 22.9, "r²SCAN": 23.5, "PBEsol": 24.3, "LDA": 23.8, "HSE06": 23.1}, {"member": "Sc", "note": "In LDA the polar cell lies 30% of the way from the pure phase to the tetragonal phase, so its piezoelectric constants can be far from an undistorted one's.", "r²SCAN+rVV10": 25.7, "r²SCAN": 25.6, "PBEsol": 26.9, "LDA": 26.6, "HSE06": 24.3}], "agreement": {"margin": 0.2, "all methods": {"on_each_member's_sign": {"agree": 6, "disagree": 0}, "on_each_pair's_order": {"agree": 9, "disagree": 3, "too_close_to_tell": 3}}, "r²SCAN against r²SCAN+rVV10": {"on_each_member's_sign": {"agree": 6, "disagree": 0}, "on_each_pair's_order": {"agree": 10, "disagree": 1, "too_close_to_tell": 4}, "mean_difference": 0.8, "mean_absolute_difference_as_percent_of_the_mean_size": 3.5, "mean_absolute_difference_in_changes_between_members_as_percent_of_their_mean_size": 56.8}, "PBEsol against r²SCAN+rVV10": {"on_each_member's_sign": {"agree": 6, "disagree": 0}, "on_each_pair's_order": {"agree": 11, "disagree": 0, "too_close_to_tell": 4}, "mean_difference": 1.43, "mean_absolute_difference_as_percent_of_the_mean_size": 6.0, "mean_absolute_difference_in_changes_between_members_as_percent_of_their_mean_size": 16.6}, "LDA against r²SCAN+rVV10": {"on_each_member's_sign": {"agree": 6, "disagree": 0}, "on_each_pair's_order": {"agree": 12, "disagree": 0, "too_close_to_tell": 3}, "mean_difference": 0.467, "mean_absolute_difference_as_percent_of_the_mean_size": 2.4, "mean_absolute_difference_in_changes_between_members_as_percent_of_their_mean_size": 34.9}, "HSE06 against r²SCAN+rVV10": {"on_each_member's_sign": {"agree": 6, "disagree": 0}, "on_each_pair's_order": {"agree": 9, "disagree": 3, "too_close_to_tell": 3}, "mean_difference": -0.15, "mean_absolute_difference_as_percent_of_the_mean_size": 2.0, "mean_absolute_difference_in_changes_between_members_as_percent_of_their_mean_size": 54.6}}}, {"quantity": "the polar phase's e33, in C/m²", "methods_and_checks": ["DFT, for one domain at 0 K, from structures that the learned potential PET-MAD proposed. Each functional has its own relaxations. Signs are for an axis along the polarisation, as counted from the fluorite structure. This quantity wasn't checked against measurements in HfO2 or ZrO2."], "members": [{"member": "Al", "r²SCAN": -2.58, "PBEsol": -2.28, "LDA": -2.34, "HSE06": -2.64}, {"member": "Y", "r²SCAN": -0.62, "PBEsol": -0.62, "LDA": -0.81, "HSE06": -0.53}, {"member": "La", "note": "In HSE06 the polar cell lies 28% of the way from the pure phase to the tetragonal phase, so its piezoelectric constants can be far from an undistorted one's.", "r²SCAN": 0.8, "PBEsol": -0.51, "LDA": -0.66, "HSE06": -0.58}, {"member": "Gd", "LDA": -0.92, "HSE06": -0.67}, {"member": "Ga", "note": "In r²SCAN and HSE06 the polar cell lies 25 to 26% of the way from the pure phase to the tetragonal phase, so its piezoelectric constants can be far from an undistorted one's.", "r²SCAN": -1.3, "PBEsol": -1.31, "LDA": -1.43, "HSE06": -1.34}, {"member": "Sc", "note": "In LDA the polar cell lies 30% of the way from the pure phase to the tetragonal phase, so its piezoelectric constants can be far from an undistorted one's.", "r²SCAN": -0.59, "PBEsol": -0.61, "LDA": -0.16}]}, {"quantity": "the polar phase's d33 with its plane clamped, in pm/V", "methods_and_checks": ["DFT, for one domain at 0 K, from structures that the learned potential PET-MAD proposed. Each functional has its own relaxations. Signs are for an axis along the polarisation, as counted from the fluorite structure. This quantity wasn't checked against measurements in HfO2 or ZrO2."], "members": [{"member": "Al", "note": "Its own record lists a doubt. The polar phase's softest strain has a modulus of 46 GPa in r²SCAN+rVV10, 28 GPa in r²SCAN, 42 GPa in PBEsol, 53 GPa in LDA and 22 GPa in HSE06, so the constants d that involve it are uncertain.", "r²SCAN": -8.01, "PBEsol": -6.93, "LDA": -6.8, "HSE06": -8.07}, {"member": "Y", "r²SCAN": -1.46, "PBEsol": -1.44, "LDA": -1.92, "HSE06": -1.16}, {"member": "La", "note": "In HSE06 the polar cell lies 28% of the way from the pure phase to the tetragonal phase, so its piezoelectric constants can be far from an undistorted one's. The polar phase's softest strain has a modulus of 49 GPa in r²SCAN+rVV10, 18 GPa in r²SCAN, 56 GPa in PBEsol, 63 GPa in LDA and 57 GPa in HSE06, so the constants d that involve it are uncertain.", "r²SCAN": 8.07, "PBEsol": -1.36, "LDA": -1.75, "HSE06": -1.56}, {"member": "Gd", "r²SCAN": -1.77, "PBEsol": -1.75, "LDA": -2.26, "HSE06": -1.56}, {"member": "Ga", "note": "In r²SCAN and HSE06 the polar cell lies 25 to 26% of the way from the pure phase to the tetragonal phase, so its piezoelectric constants can be far from an undistorted one's.", "r²SCAN": -3.52, "PBEsol": -3.62, "LDA": -3.75, "HSE06": -3.63}, {"member": "Sc", "note": "In LDA the polar cell lies 30% of the way from the pure phase to the tetragonal phase, so its piezoelectric constants can be far from an undistorted one's.", "r²SCAN": -1.39, "PBEsol": -1.45, "LDA": -0.36, "HSE06": -1.29}]}, {"quantity": "the tetragonal phase's mean static permittivity", "methods_and_checks": ["DFT, for one domain at 0 K, from structures that the learned potential PET-MAD proposed. Each functional has its own relaxations. Against measurements, the static permittivity of stress-free cells in r²SCAN+rVV10 had errors of −31 to +145% (8 values) in HfO2 and its alloys and −11 to +27% (6 values) in ZrO2 and its alloys."], "members": [{"member": "Al", "note": "In every method the tetragonal cell has distorted with the cell's own period, and only 48 to 62% of the Hf and Zr that could have eight bonds keep them. That can halve its permittivity.", "r²SCAN+rVV10": 39.9, "r²SCAN": 33.6, "PBEsol": 30.8, "LDA": 29.4, "HSE06": 32.5}, {"member": "Y", "note": "In r²SCAN the tetragonal cell has distorted with the cell's own period, and only 38% of the Hf and Zr that could have eight bonds keep them. That can halve its permittivity. The other methods are in a less distorted form.", "r²SCAN+rVV10": 35.6, "r²SCAN": 29.9, "PBEsol": 37.3, "LDA": 32.5, "HSE06": 36.5}, {"member": "La", "note": "In r²SCAN+rVV10 it's nearer to the cubic phase than to the tetragonal one. In every method the tetragonal cell has distorted with the cell's own period, and only 43 to 48% of the Hf and Zr that could have eight bonds keep them. That can halve its permittivity.", "r²SCAN+rVV10": 31.1, "r²SCAN": 34.0, "PBEsol": 33.7, "LDA": 30.5, "HSE06": 32.3}, {"member": "Gd", "note": "In r²SCAN+rVV10 it's nearer to the cubic phase than to the tetragonal one. In r²SCAN and HSE06 the tetragonal cell has distorted with the cell's own period, and only 38% of the Hf and Zr that could have eight bonds keep them. That can halve its permittivity. The other methods are in a less distorted form. In r²SCAN+rVV10 the tetragonal cell would deform if it were wholly free, so its permittivity is only that of a held cell. The other methods weren't tested for that. The tetragonal phase's ions don't respond linearly to fields of ±1 MV/cm in r²SCAN+rVV10, so its linear values may hold only for much smaller ones.", "PBEsol": 35.1, "LDA": 33.3, "HSE06": 26.7}, {"member": "Ga", "note": "In every method the tetragonal cell has distorted with the cell's own period, and only 38 to 52% of the Hf and Zr that could have eight bonds keep them. That can halve its permittivity.", "r²SCAN+rVV10": 26.9, "r²SCAN": 26.4, "PBEsol": 29.4, "LDA": 26.4, "HSE06": 25.4}, {"member": "Sc", "note": "In r²SCAN, PBEsol and HSE06 the tetragonal cell has distorted with the cell's own period, and only 67 to 76% of the Hf and Zr that could have eight bonds keep them. That can halve its permittivity. The other methods are in a less distorted form.", "r²SCAN+rVV10": 37.0, "r²SCAN": 35.5, "PBEsol": 38.9, "LDA": 38.7, "HSE06": 32.2}]}, {"quantity": "the monoclinic phase's mean static permittivity", "methods_and_checks": ["DFT, for one domain at 0 K, from structures that the learned potential PET-MAD proposed. Each functional has its own relaxations. Against measurements, the static permittivity of stress-free cells in r²SCAN+rVV10 had errors of −31 to +145% (8 values) in HfO2 and its alloys and −11 to +27% (6 values) in ZrO2 and its alloys."], "members": [{"member": "Al", "r²SCAN+rVV10": 17.7, "r²SCAN": 18.0, "PBEsol": 18.3, "LDA": 17.3, "HSE06": 17.4}, {"member": "Y", "r²SCAN+rVV10": 17.6, "r²SCAN": 18.0, "PBEsol": 18.5, "LDA": 17.6, "HSE06": 17.3}, {"member": "La", "r²SCAN+rVV10": 19.0, "r²SCAN": 19.6, "PBEsol": 19.9, "LDA": 18.9, "HSE06": 18.8}, {"member": "Gd", "r²SCAN+rVV10": 17.8, "r²SCAN": 18.3, "PBEsol": 18.8, "LDA": 17.8, "HSE06": 17.6}, {"member": "Ga", "r²SCAN+rVV10": 17.8, "r²SCAN": 18.3, "PBEsol": 18.6, "LDA": 17.8, "HSE06": 17.8}, {"member": "Sc", "r²SCAN+rVV10": 17.3, "r²SCAN": 17.7, "PBEsol": 18.3, "LDA": 17.3, "HSE06": 17.1}], "agreement": {"margin": 0.2, "all methods": {"on_each_member's_sign": {"agree": 6, "disagree": 0}, "on_each_pair's_order": {"agree": 7, "disagree": 0, "too_close_to_tell": 8}}, "r²SCAN against r²SCAN+rVV10": {"on_each_member's_sign": {"agree": 6, "disagree": 0}, "on_each_pair's_order": {"agree": 9, "disagree": 0, "too_close_to_tell": 6}, "mean_difference": 0.45, "mean_absolute_difference_as_percent_of_the_mean_size": 2.5, "mean_absolute_difference_in_changes_between_members_as_percent_of_their_mean_size": 20.7}, "PBEsol against r²SCAN+rVV10": {"on_each_member's_sign": {"agree": 6, "disagree": 0}, "on_each_pair's_order": {"agree": 7, "disagree": 0, "too_close_to_tell": 8}, "mean_difference": 0.867, "mean_absolute_difference_as_percent_of_the_mean_size": 4.9}, "LDA against r²SCAN+rVV10": {"on_each_member's_sign": {"agree": 6, "disagree": 0}, "on_each_pair's_order": {"agree": 8, "disagree": 0, "too_close_to_tell": 7}, "mean_difference": -0.0833, "mean_absolute_difference_as_percent_of_the_mean_size": 0.5, "mean_absolute_difference_in_changes_between_members_as_percent_of_their_mean_size": 25.0}, "HSE06 against r²SCAN+rVV10": {"on_each_member's_sign": {"agree": 6, "disagree": 0}, "on_each_pair's_order": {"agree": 8, "disagree": 0, "too_close_to_tell": 7}, "mean_difference": -0.2, "mean_absolute_difference_as_percent_of_the_mean_size": 1.1, "mean_absolute_difference_in_changes_between_members_as_percent_of_their_mean_size": 19.6}}}]}